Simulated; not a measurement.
{"formula": "AgCuHgSiSe4", "space_group": "I-4", "property": "phonon spectrum", "method": {"name": "harmonic phonons by finite displacements in r²SCAN", "program": "The DFT code for the forces and phonopy 4.13 for the interpolation, with our own scripts for the force constants and sums", "known_error": "In our tests of r²SCAN on insulators without moments, the highest optical frequency at Γ, without any longitudinal shift, was typically 1.3% from the measured one (91 crystals) and the entropy at 298 K 1.2% (62), with nine in ten within about 6 and 4%, but one soft polar mode was 30% too low."}, "notes": ["The force constants are from frozen waves at 4 distinct wavevectors, on a superlattice that is at least 11 Å across.", "The sums over the modes are given whether or not the crystal survives to each temperature, and leave out anharmonicity and thermal expansion.", "An instability between the calculated wavevectors could be missed, as could a weak one to a uniform strain.", "The Debye temperature is that of a Debye spectrum with the same mean frequency, and can lie far from the usual one, which rests on the sound waves.", "The dispersion's lines are in the reciprocal axes of the conventional cell, and run from Γ up to the wave that doubles the primitive cell. A point with * is interpolated, which is least sure for the lowest branches, and can make a real mode imaginary. Without the LO–TO splitting, its longitudinal modes may be too low at ζ = 0, and any interpolated point is less sure.", "Wavevectors q are in the reciprocal axes of the conventional cell.", "The values leave out spin–orbit coupling.", "The remaining notes are on the crystal's structure and ground state.", "r²SCAN puts Cu's and Ag's filled d levels too high, so such a compound's gap is typically 0.6 to 1.1 eV too narrow, and can close."], "caution": "Some of these results are doubtful; see the notes after them.", "values": {"has_imaginary_modes": false, "highest_frequency_cm-1": 413, "optical_frequencies_at_gamma_cm-1": [24, 24, 43, 46, 80, 80, 119, 119, 128, 158, 160, 160, 166, 171, 188, 188, 199, 213, 371, 371, 397], "frequencies_at_zone_boundary_cm-1": {"q = (0, 0, 1)": [25, 25, 33, 36, 39, 39, 79, 79, 100, 111, 130, 130, 155, 155, 160, 163, 182, 185, 187, 187, 213, 379, 379, 403], "q = (1/2, 0, 1/2)": [27, 31, 36, 42, 47, 57, 70, 80, 99, 111, 119, 130, 146, 152, 162, 172, 175, 187, 191, 195, 211, 378, 386, 393], "q = (1/2, 1/2, 0)": [28, 29, 31, 32, 40, 48, 70, 73, 108, 118, 129, 137, 145, 147, 157, 167, 174, 185, 187, 197, 214, 375, 388, 413]}, "dispersion_cm-1": {"(ζ, 0, 0)": {"ζ = 0": [0, 0, 0, 24, 24, 43, 46, 80, 80, 119, 119, 128, 158, 160, 160, 166, 171, 188, 188, 199, 213, 371, 371, 397], "ζ = 1/4*": [20, 26, 30, 31, 45, 50, 53, 78, 81, 114, 121, 131, 151, 155, 161, 168, 175, 188, 189, 198, 212, 373, 379, 394], "ζ = 1/2*": [27, 33, 36, 40, 49, 60, 70, 81, 93, 110, 120, 132, 146, 151, 162, 172, 175, 188, 191, 194, 211, 378, 388, 391], "ζ = 3/4*": [29, 32, 35, 35, 43, 48, 76, 80, 101, 114, 125, 128, 148, 152, 162, 168, 179, 185, 189, 190, 212, 379, 385, 398], "ζ = 1": [25, 25, 33, 36, 39, 39, 79, 79, 100, 111, 130, 130, 155, 155, 160, 163, 182, 185, 187, 187, 213, 379, 379, 403]}, "(ζ, ζ, 0)": {"ζ = 0": [0, 0, 0, 24, 24, 43, 46, 80, 80, 119, 119, 128, 158, 160, 160, 166, 171, 188, 188, 199, 213, 371, 371, 397], "ζ = 1/8*": [15, 21, 26, 29, 36, 45, 50, 78, 82, 116, 121, 130, 154, 157, 160, 167, 174, 187, 189, 198, 212, 373, 374, 396], "ζ = 1/4*": [25, 29, 30, 34, 45, 56, 63, 74, 87, 112, 125, 134, 149, 152, 159, 169, 174, 185, 191, 198, 213, 376, 381, 397], "ζ = 3/8*": [27, 28, 34, 36, 43, 51, 68, 75, 100, 115, 128, 137, 146, 147, 158, 171, 172, 184, 189, 197, 214, 376, 386, 407], "ζ = 1/2": [28, 29, 31, 32, 40, 48, 70, 73, 108, 118, 129, 137, 145, 147, 157, 167, 174, 185, 187, 197, 214, 375, 388, 413]}, "(0, 0, ζ)": {"ζ = 0": [0, 0, 0, 24, 24, 43, 46, 80, 80, 119, 119, 128, 158, 160, 160, 166, 171, 188, 188, 199, 213, 371, 371, 397], "ζ = 1/4*": [11, 11, 23, 26, 26, 43, 49, 80, 80, 121, 121, 128, 158, 159, 159, 167, 170, 187, 187, 198, 213, 372, 372, 398], "ζ = 1/2*": [19, 19, 32, 32, 34, 39, 64, 80, 80, 124, 124, 126, 158, 158, 159, 166, 171, 187, 187, 194, 213, 375, 375, 400], "ζ = 3/4*": [24, 24, 35, 36, 37, 37, 79, 79, 86, 120, 128, 128, 156, 156, 160, 164, 177, 187, 187, 190, 213, 378, 378, 403], "ζ = 1": [25, 25, 33, 36, 39, 39, 79, 79, 100, 111, 130, 130, 155, 155, 160, 163, 182, 185, 187, 187, 213, 379, 379, 403]}}, "density_of_states": {"bin_width_cm-1": 25, "percent_of_modes": [1, 21, 7, 7, 9, 10, 15, 14, 4, 0, 0, 0, 0, 0, 1, 11, 1]}, "mean_frequency_cm-1": 149, "mean_frequency_by_element_cm-1": {"Ag": 76, "Cu": 116, "Hg": 53, "Si": 341, "Se": 152}, "debye_temperature_of_the_mean_frequency_K": 286, "widest_gap_cm-1": 156, "branch_groups": [{"branches": 12, "range_cm-1": [0, 137], "kinetic_energy_percent": {"Se": 36, "Hg": 24, "Ag": 21, "Cu": 16}}, {"branches": 8, "range_cm-1": [144, 199], "kinetic_energy_percent": {"Se": 78, "Cu": 13}}, {"branches": 1, "range_cm-1": [211, 215], "kinetic_energy_percent": {"Se": 96}}, {"branches": 3, "range_cm-1": [371, 413], "kinetic_energy_percent": {"Si": 84, "Se": 16}}], "zero_point_energy_meV_per_atom": 27.7, "vibrational_free_energy_meV_per_atom": {"50 K": 26, "100 K": 19, "200 K": -7, "298 K": -45, "600 K": -202, "1000 K": -470}, "vibrational_entropy_J_per_K_mol_atoms": {"50 K": 8.4, "100 K": 18.1, "200 K": 31.9, "298 K": 41.0, "600 K": 57.8, "1000 K": 70.5}, "isochoric_heat_capacity_J_per_K_mol_atoms": {"50 K": 10.5, "100 K": 17.3, "200 K": 22.0, "298 K": 23.5, "600 K": 24.6, "1000 K": 24.8}, "isochoric_specific_heat_at_298_K_J_per_g_K": 0.262, "mean_on_site_force_constant_N_per_m": {"Ag": 52, "Cu": 62, "Hg": 54, "Si": 211, "Se": 130}, "rms_displacement_along_one_axis_at_298_K_Å": {"Ag": 0.179, "Cu": 0.151, "Hg": 0.172, "Si": 0.1, "Se": 0.12}, "rms_displacement_along_one_axis_at_0_K_Å": {"Ag": 0.055, "Cu": 0.056, "Hg": 0.047, "Si": 0.049, "Se": 0.045}, "rms_displacement_by_axis_at_298_K_Å": {"Ag": {"c": 0.194, "perpendicular to c": 0.171}, "Cu": {"c": 0.152, "perpendicular to c": 0.151}, "Hg": {"c": 0.185, "perpendicular to c": 0.165}, "Si": {"c": 0.104, "perpendicular to c": 0.097}, "Se": {"c": 0.124, "perpendicular to c": 0.119}}}, "structure": {"cell": {"a": 5.864, "c": 11.209}, "sites": [["Ag", "2a", 0, 0, 0], ["Cu", "2b", 0, 0, 0.5], ["Hg", "2c", 0, 0.5, 0.25], ["Si", "2d", 0, 0.5, 0.75], ["Se", "8g", 0.2034, 0.2641, 0.6251]], "relaxed_in": "r²SCAN", "starting_structure": "a calculated one from the Open Quantum Materials Database"}, "ground_state": {"method": "r²SCAN", "program": "dft", "energy_above_hull_meV_per_atom": 8, "magnetic_order": "none"}, "notes_on_the_results": {"notes": ["With so small a gap the electrons are smeared by 0.15 eV, as a metal's are, which can put some of them across it.", "The band gap in r²SCAN is too small for Born charges, so the LO–TO splitting is left out near Γ, and the top of each band of modes may be too low. So may the highest frequency, and any gap between the bands may be too wide or not be real.", "The zone's boundary is listed only where a wave doubles the cell. The softest mode there has 67% of its kinetic energy on Hg, 20% on Se and 11% on Ag, and moves the atoms mostly perpendicular to c. Hg moves furthest."]}, "run_times": {"this_property": ["r²SCAN single point (8 atoms, 576 k-points): 43 s on 4 vCPUs (AMD EPYC).", "r²SCAN single point, 58 runs: from 31 s (8 atoms, 576 k-points) to 1.9 min (16 atoms, 288 k-points) on 16 vCPUs (AMD EPYC), summing to 68 min.", "phonopy, phonon spectrum and thermal properties from given force constants (8 atoms): 2 s on 4 vCPUs (AMD EPYC).", "phonopy, phonon density of states from given force constants (8 atoms): 2 s on 4 vCPUs (AMD EPYC).", "phonopy, phonon dispersion from given force constants (8 atoms): 2 s on 4 vCPUs (AMD EPYC).", "Together these used 18 vCPU-hours."]}}